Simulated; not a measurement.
{"formula": "MoN", "space_group": "P6_3mc", "property": "relaxed structure and ground state", "method": {"name": "OFR2", "program": "VASP 6.6.1", "in_general": "The crystal is relaxed with density functional theory in VASP, a plane-wave PAW code, using OFR2, a meta-GGA functional that takes the density's Laplacian in place of the orbitals' kinetic energy, with spin. DFT starts from a learned potential's guess (PET-MAD or PET-OMat) where that lies near the starting structure, and from the starting structure too where the guess goes far. A few collinear magnetic orders are tried wherever a moment survives, and the relaxation keeps the starting symmetry unless such an order lowers it. All this is at 0 K, for perfectly ordered crystals, without zero-point energy, spin–orbit coupling, a Hubbard U or long-range dispersion forces. VASP gives the energies, forces and stresses, and our own optimiser moves the atoms and the cell, with the stress corrected for the finite cutoff. In our tests 14 of 17 magnets with up to four atoms gave a result, for 4 to 38 core-hours each, and most larger ones hadn't after three hours on 16 CPUs. Its stress missed its energy's slope by enough to move the volumes of elemental H, Mn and Fe by 4 to 5%, and its forces on Zr were noisy by up to 0.08 eV/Å. Two elements that it doesn't take here converged in it to energies that seem too low by over 0.1 eV per atom, and a compound could do the same.", "caveats": ["In our tests this functional took one or more elements, which it isn't run on, to energies that seem too low by over 0.1 eV per atom. A compound could do the same."]}, "structure": {"cell": {"a": 5.712, "c": 5.64}, "sites": [["Mo", "2a", 0, 0, 0], ["Mo", "6c", 0.4874, 0.5126, 0.0061], ["N", "2b", "1/3", "2/3", 0.7317], ["N", "6c", 0.1666, 0.8334, 0.2625]], "relaxed_in": "OFR2", "starting_structure": "a measured one from the Crystallography Open Database", "before_relaxation": {"space_group": "P6_3mc", "cell": {"a": 5.737, "c": 5.619}, "sites": [["Mo", "2a", 0, 0, 0], ["Mo", "6c", 0.4885, 0.5115, 0], ["N", "2b", "1/3", "2/3", 0.73], ["N", "6c", 0.1676, 0.8324, 0.2575]]}}, "values": {"volume_Å3_per_atom": 9.96, "density_g_per_cm3": 9.17, "formation_energy_eV_per_atom": -0.589, "band_gap_eV": 0.0, "magnetic_order": "none"}, "measured": ["Measured at an unlisted temperature: a = 5.737 Å and c = 5.619 Å (Bull et al., Journal of Solid State Chemistry 177, 1488, 2004; COD 1532798). The relaxed volume is 0.5% smaller. In the measured cell, the relaxed fractional coordinates put every atom within 0.03 Å of its measured place."], "notes_on_the_results": {"notes": ["Relaxed MoN: space group P6_3mc, 16 atoms in the primitive cell, 9.96 Å³ per atom, 9.17 g/cm³", "Neighbours: Mo1 has 6 N (3 at 2.12 and 3 at 2.22 Å) and 8 Mo (2 at 2.82 and 6 at 2.86 Å) [MoN₆ octahedron, angles 80 to 98°]. Mo2 has 6 N at 2.15 to 2.20 Å and 8 Mo at 2.64 to 3.07 Å [MoN₆ octahedron, angles 81 to 105°]. N1 has 6 Mo (3 at 2.17 and 3 at 2.18 Å). N2 has 6 Mo at 2.12 to 2.22 Å.", "Formation energy: −0.589 eV per atom, from bcc Mo (space group Im-3m) and N₂ molecules.", "Magnetism: no moments. No lower state came from starting with parallel spins.", "Band gap (OFR2): none, so it is a metal. The density of states at the Fermi level, averaged over about 0.1 eV, is 0.37 per eV per atom."]}, "run_times": {"this_calculation": ["VASP, OFR2 single point, 3 runs (16 atoms, light settings): from 4.2 min (4×4×4 k-mesh, spin-polarised) to 8.8 min (6×6×6 k-mesh, spin-polarised) on 4 vCPUs, summing to 18 min.", "The learned potential PET-OMat, finite-difference Hessian to precondition DFT's relaxation, 2 runs (16 atoms): 8 to 12 s each on 4 vCPUs (AMD EPYC).", "VASP, OFR2 relaxation, 2 runs (16 atoms): 6.0 min (7×7×7 k-mesh, 3 steps) and 8.2 min (162 k-points, 5 steps) on 16 vCPUs (AMD EPYC).", "VASP, OFR2 single point with band energies (16 atoms, 7×7×7 k-mesh, bands at 84 k-points): 4.8 min on 16 vCPUs (AMD EPYC).", "Together these used 6.3 vCPU-hours."]}}